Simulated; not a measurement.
{"formula": "WMnIr2", "space_group": "I4/mmm", "property": "optical response and colour of a metal", "method": {"name": "r²SCAN", "program": "dft", "known_error": "In our tests on 21 metals, its reflectance near 633 nm missed the measured one by 4 percentage points in the median, but by 19 to 28 in copper, TiN and AuAl₂, and in an earlier test by 38 in VN."}, "notes": ["The spectrum is that of independent particles, without local fields or spin–orbit coupling. The free electrons' damping isn't calculated, but taken as 0.1 eV. The transitions between bands are smeared by 0.1 eV, and their lifetimes, which would smooth peaks and dips, are left out.", "A reflectance is a flat surface's at normal incidence, and the colour is that of its mirror reflection in daylight. They and ε are means over polarisations. The film is free-standing and has that mean ε, and the sunlight is AM1.5G. The sphere is far smaller than the wavelength, and a value for a range is a mean over photon energy. The dip is the lowest clear local minimum from 390 to 750 nm, and its place is only rough.", "These are the figures of the magnetic order that is given, and can change much with that order. The plasma energy and colour can be far off if the moments are false.", "The lowest plasmon is taken as the first energy at which ε₁ rises through zero with an ε₂ under 2, or under 5 if that zero is sharp.", "The remaining notes are on the crystal's structure and ground state.", "r²SCAN can give a metal moments that are too large, or that the real one lacks, and can choose the wrong order."], "values": {"unscreened_plasma_energy_of_free_electrons_eV": 4.66, "least_unscreened_plasma_energy_over_polarisations_eV": 4.09, "polarisation_of_plasmon_and_onset": "across c", "lowest_plasmon_eV": null, "interband_onset_eV": null, "reflectance_percent": {"450 nm": 59, "550 nm": 58, "633 nm": 57, "650 nm": 57}, "permittivity_at_633_nm": {"ε1": 12, "ε2": 32}, "dip_in_reflectance": {"wavelength_nm": 740, "reflectance_percent": 54}, "interband_ε2": {"0.5 eV": 46, "0.75 eV": 44, "1 eV": 42, "1.25 eV": 41, "1.5 eV": 30, "2 eV": 32, "3 eV": 29, "5 eV": 13}, "colour_CIELAB": {"L*": 81, "a*": -1, "b*": -1, "C*": 1}, "sunlight_absorbed_by_an_opaque_piece_percent": 39, "daylight_through_a_10_nm_film_percent": 12, "width_of_hyperbolic_range_eV": 0.0, "absorption_of_a_small_sphere_in_water_um2_per_um3": {"400 to 700 nm": 7.6, "700 to 1350 nm": 3.9}, "mean_interband_ε2_from_800_to_2500_nm": 40}, "structure": {"cell": {"a": 3.904, "c": 7.493}, "sites": [["W", "2a", 0, 0, 0], ["Mn", "2b", 0, 0, 0.5], ["Ir", "4d", 0, 0.5, 0.25]], "relaxed_in": "r²SCAN", "starting_structure": "a calculated one from the Alexandria database"}, "ground_state": {"method": "r²SCAN", "program": "dft", "energy_above_hull_meV_per_atom": 56, "magnetic_order": "antiferromagnetic"}, "notes_on_the_results": {"notes": ["The free electrons' plasma energy is 4.66 eV (4.9 across c and 4.1 along c). The plasmon is given for light polarised across c, where the crystal conducts best. That polarisation's ε₁ first rises through zero at 1.05 eV, but with an ε₂ of 39 that is too damped to count as a plasmon. That polarisation has no plasmon up to 24 eV.", "Up to 8 eV, the mean ε₂ of the transitions between bands has a local peak of 33 at 2.4 eV. For light polarised across c, the ε₂ of the transitions between bands is already over 1 at 0.3 eV, the lowest energy that is looked at, so no onset is given.", "The absorption of a small sphere of it in water has no strong, clear peak between 0.5 and 5 eV, but rises to 38 μm² per μm³ by 5 eV. The sphere's plasmon needs ε₁ near −3.5 and a small ε₂.", "From 0.59 eV to 1.04 eV, ε₁ is negative for one polarisation and positive for another, and that is the widest of several such stretches. But to count as hyperbolic it has to be larger in size than ε₂ in both, and no such range is 0.05 eV wide. Within that stretch it comes nearest at 0.70 eV, where ε is −15 + 46i across c and 16 + 48i along c."]}, "run_times": {"this_property": ["r²SCAN single point with independent-particle optics (8 atoms, 1,728 k-points, 141 bands, k·p interpolation between the k-points, spin-polarised): 1.9 min on 16 vCPUs (Intel Xeon)."]}}